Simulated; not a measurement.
{"formula": "Zn2Sn2AsP3", "space_group": "C2", "property": "lattice thermal conductivity", "of": {"temperature_K": 600}, "method": {"name": "the phonons' Boltzmann equation with three-phonon, four-phonon and isotope scattering, and wave-like tunnelling between branches, on forces from r²SCAN", "program": "The DFT code, phono3py 4.13 and FourPhonon 1.3, with our own scripts for the force constants", "known_error": "In our test of r²SCAN near 300 K on 44 crystals that are bonded in three dimensions, it lay typically 13% above single crystals' measured values and 50% above polycrystals', and one in ten was off by a factor of 2."}, "notes": ["As and P are ordered here on sites with like surroundings, over which a real sample may mix them at random. The conductivity is the ordered model's. Scattering by disorder is left out, so the disordered alloy's may be several times lower, above all where it mixes unlike masses.", "The conductivity is a mean over directions, for the perfect lattice as it is at 0 K, whether or not that survives to this temperature.", "The force constants were fitted to the forces in 178 randomly displaced supercells, with Born charges found by perturbation theory with r²SCAN.", "The strongest bonds set the cubic forces' share, which says little of a loosely held atom.", "The carriers' medians are weighted by the heat that each mode carries, and that of the free path needn't be the product of the other two. These medians follow whichever modes still carry the heat, so more scattering can raise them.", "Branches are counted from the lowest at each wavevector.", "The phonons' mesh has 1,210 wavevectors, and a listed mode's share of the heat is that of all its equivalent wavevectors together. The modes nearest Γ also stand for the longer waves that the mesh misses, so their shares, and those of the lowest frequencies, depend on the mesh. The four-phonon rates are sampled at random, so the lifetime and share of a mode that is scattered mostly that way can be far off.", "Tunnelling between branches is in the conductivity, and is left out of the shares of the heat and of the medians. Tunnelling isn't calculated again for any figure in grains, with one isotope or without four-phonon scattering.", "The grains' walls are taken to scatter every phonon.", "Wavevectors q are in the reciprocal axes of the conventional cell.", "The values leave out spin–orbit coupling."], "structure": {"cell": {"a": 12.781, "b": 5.695, "c": 5.71, "beta": 116.55}, "sites": [["Zn", "4c", 0.1293, 0, 0.8695], ["Sn", "4c", 0.1256, 0.512, 0.379], ["As", "2a", 0, 0.229, 0], ["P", "2b", 0, 0.7797, 0.5], ["P", "4c", 0.2501, 0.2582, 0.7693]], "relaxed_in": "r²SCAN", "starting_structure": "a calculated one from the Open Quantum Materials Database"}, "values": {"conductivity_W_per_m_K": 11, "conductivity_by_axis_W_per_m_K": {"a": 12, "b": 11, "c": 11}, "principal_conductivities_W_per_m_K": [11, 11, 12], "isotopically_pure_conductivity_W_per_m_K": 12, "conductivity_in_100_nm_grains_W_per_m_K": 4.7, "lattice_thermal_diffusivity_mm2_per_s": 6.5, "isochoric_heat_capacity_MJ_per_m3_K": 1.74, "heat_carriers": {"median_free_path_nm": 210, "median_speed_km_per_s": 2.8, "median_lifetime_ps": 71, "percent_of_heat_capacity_that_carries_half_the_heat": 0.59}, "frequency_below_which_heat_is_carried_cm-1": {"50%": 43, "90%": 95}, "percent_of_heat_by_frequency_cm-1": {"0 to 20": 11, "20 to 40": 33, "40 to 60": 30, "60 to 80": 13, "80 to 100": 5, "100 to 120": 4, "over 120": 4}, "percent_of_heat_by_branch": {"1": 34, "2": 25, "3": 26, "4": 2, "5": 1, "6": 2, "7 to 24": 10}, "modes_that_carry_the_most_heat": [{"branch": 3, "at": "q = (1/5, 1/11, 0)", "equivalent_wavevectors": 4, "frequency_cm-1": 41, "speed_km_per_s": 4.9, "lifetime_ps": 110, "percent_of_heat": 2.8}, {"branch": 3, "at": "q = (0, 1/11, 0)", "equivalent_wavevectors": 2, "frequency_cm-1": 25, "speed_km_per_s": 4.7, "lifetime_ps": 210, "percent_of_heat": 2.7}, {"branch": 3, "at": "q = (1/5, 0, 0)", "equivalent_wavevectors": 2, "frequency_cm-1": 28, "speed_km_per_s": 4.7, "lifetime_ps": 190, "percent_of_heat": 2.6}, {"branch": 3, "at": "q = (1/55, 1/11, 1/11)", "equivalent_wavevectors": 4, "frequency_cm-1": 44, "speed_km_per_s": 5.2, "lifetime_ps": 87, "percent_of_heat": 2.4}, {"branch": 3, "at": "q = (2/11, 0, −1/11)", "equivalent_wavevectors": 2, "frequency_cm-1": 30, "speed_km_per_s": 5.0, "lifetime_ps": 140, "percent_of_heat": 2.1}, {"branch": 1, "at": "q = (1/55, 0, 1/11)", "equivalent_wavevectors": 2, "frequency_cm-1": 16, "speed_km_per_s": 2.8, "lifetime_ps": 340, "percent_of_heat": 1.7}, {"branch": 3, "at": "q = (2/11, 1/11, −1/11)", "equivalent_wavevectors": 4, "frequency_cm-1": 43, "speed_km_per_s": 5.2, "lifetime_ps": 61, "percent_of_heat": 1.7}, {"branch": 1, "at": "q = (2/11, 0, −1/11)", "equivalent_wavevectors": 2, "frequency_cm-1": 16, "speed_km_per_s": 3.1, "lifetime_ps": 270, "percent_of_heat": 1.5}], "heat_capacity_weighted_anharmonic_linewidth_percent_of_frequency": 1.6, "cubic_forces_at_classical_thermal_displacements_percent_of_harmonic": 24, "four_phonon_percent_of_heat_carrying_phonons_scattering": 18, "tunnelling_percent_of_conductivity": 1}, "ground_state": {"method": "r²SCAN", "program": "dft", "energy_above_hull_meV_per_atom": 3, "magnetic_order": "none"}, "notes_on_the_results": {"notes": ["The direction of the lowest principal value lies along b.", "The conductivity would be 24% higher without four-phonon scattering, and unchanged in the relaxation-time approximation.", "Our own correction for the longest sound waves, which phono3py's mesh samples poorly, gives 14% of the conductivity.", "A separate calculation of its harmonic spectrum, by frozen waves, found no imaginary mode at its own wavevectors.", "The remaining notes are on the crystal's structure and ground state.", "At its size, the gap in r²SCAN is typically 20 to 40% too narrow, by our tests, and can be under half the real one."]}, "run_times": {"this_property": ["Drawing of randomly displaced supercells: 2 s on 4 vCPUs (AMD EPYC).", "r²SCAN single point, 94 runs: from 6 s (32 atoms, 12 k-points) to 24 s (40 atoms, 12 k-points) on 16 vCPUs, summing to 14 min.", "r²SCAN single point, 88 runs: from 11 s (24 atoms, 9 k-points) to 23 s (24 atoms, 18 k-points) on 4 vCPUs (AMD EPYC), summing to 24 min.", "r²SCAN DFPT permittivity and Born charges with their ground state (8 atoms, 128 k-points, 9×9×9 k-mesh for the density and further k-points of its own for the field's response): 89 s on 16 vCPUs (AMD EPYC).", "phono3py and FourPhonon, phonon Boltzmann transport with three-phonon scattering and randomly sampled four-phonon processes, after a fit of force constants to given forces (8 atoms, 1,210 three-phonon q-points): 4.8 min on 16 vCPUs (AMD EPYC).", "Together these used 7.1 vCPU-hours."]}}